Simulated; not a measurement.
{"formula": "BaIn3Al", "space_group": "I4mm", "property": "relaxed structure and formation energy", "method": {"name": "r²SCAN", "program": "dft", "known_error": "On alloys and other crystals with few anions or none in our tests, it missed measured formation enthalpies by 0.05 eV per atom and volumes by 1.5% on average. Its competing phases and elements may have used any of our builds. Put on one zero, their energies agreed within 0.13 meV per atom in nine of ten, but about one magnetic run in fifty ended in another state."}, "notes": ["A learned potential took the relaxation's first steps, and DFT finished it. No distortion of lower symmetry was looked for, except any that an order of spins or orbitals brings, so the crystal may be unstable against one.", "The hull is built from a list of measured and predicted phases of these elements, in the same method. Most of those were relaxed by a learned potential and then loosely by DFT, which in a few left the potential's cell as it was.", "The states at the Fermi level are averaged over about 0.1 eV.", "A label such as In1 counts that element's sites, in the structure's order.", "The formation energy is relative to bcc Ba, tetragonal In and fcc Al.", "Our list of phases has no other structure of this formula, so none was compared."], "structure": {"cell": {"a": 4.915, "c": 11.739}, "sites": [["Ba", "2a", 0, 0, 0], ["In", "2a", 0, 0, 0.3903], ["In", "4b", 0, 0.5, 0.2457], ["Al", "2a", 0, 0, 0.6222]], "relaxed_in": "r²SCAN", "before_relaxation": {"source": "a calculated one from the Alexandria database", "space_group": "I4mm", "cell": {"a": 4.927, "c": 11.906}, "sites": [["Ba", "2a", 0, 0, 0], ["In", "2a", 0, 0, 0.391], ["In", "4b", 0, 0.5, 0.2452], ["Al", "2a", 0, 0, 0.6219]]}}, "values": {"formation_energy_eV_per_atom": -0.454, "energy_above_hull_meV_per_atom": 1, "cohesive_energy_eV_per_atom": 3.02, "band_gap_eV": 0.0, "states_at_fermi_level_per_eV_per_atom": 0.2, "unenhanced_sommerfeld_coefficient_mJ_per_K2_per_mol_of_atoms": 0.46, "density_g_per_cm3": 5.96, "volume_Å3_per_atom": 28.36, "magnetic_order": "none", "dimensions_of_bonding": 3, "is_polar": true, "nearest_neighbours_Å": {"In–Al": 2.72, "Ba–In": 3.71}, "neighbours": {"Ba": "12 In (4 at 3.71, 4 at 3.79 and 4 at 3.87 Å) and 4 Al at 3.76 Å", "In1": "1 Al at 2.72 Å, 4 In at 2.99 Å and 4 Ba at 3.71 Å", "In2": "2 Al at 2.85 Å, 6 In (2 at 2.99 and 4 at 3.48 Å) and 4 Ba (2 at 3.79 and 2 at 3.87 Å) [distorted cuboctahedron]", "Al": "5 In (1 at 2.72 and 4 at 2.85 Å) and 4 Ba at 3.76 Å"}, "lowest_mixture_of_other_formulas": [{"formula": "BaIn4", "space_group": "I4/mmm", "share_of_atoms": 0.75, "formation_energy_eV_per_atom": -0.513, "structure_is_from": "the Materials Project"}, {"formula": "BaAl4", "space_group": "I4/mmm", "share_of_atoms": 0.25, "formation_energy_eV_per_atom": -0.28, "structure_is_from": "the Materials Project"}], "energy_above_that_mixture_meV_per_atom": 1}, "notes_on_the_results": {"notes": ["The relaxed crystal is itself among the listed phases, one from Alexandria.", "No moments survive from a start with parallel spins.", "Its electrons could fill whole bands, but these overlap the next by at least 0.86 eV."]}, "run_times": {"relaxation_and_ground_state": ["The learned potential PET-MAD, first guess at the structure, which DFT may not use (5 atoms): 15 s on 4 vCPUs (AMD EPYC).", "r²SCAN single point, 4 runs (5 atoms): from 7 s (243 k-points, light settings) to 16 s (243 k-points, spin-polarised, light settings) on 4 vCPUs (AMD EPYC), summing to 47 s.", "r²SCAN relaxation (5 atoms, 256 k-points, 5 steps): 11 s on 4 vCPUs (AMD EPYC).", "r²SCAN single point with band energies (5 atoms, 400 k-points, bands at 153 k-points): 24 s on 4 vCPUs (AMD EPYC).", "Together these used 6.5 vCPU-minutes."]}}